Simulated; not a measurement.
{"formula": "Li2CdNiF6", "space_group": "R3", "property": "band gap", "method": {"name": "HSE06, without phonons or spin–orbit coupling", "program": "dft", "known_error": "In our tests on 44 magnetic insulators of 3d metals, HSE06 missed the measured gap, mostly an edge of absorption, by 0.7 eV on average, and was usually too wide."}, "notes": ["The least direct gap is taken within one spin.", "HSE06's band edges were sought on its k-mesh, at points where the ground state's bands lie at or near their edges, and where its own levels pointed to a narrower gap. So a place that symmetry doesn't fix is usually taken from those bands, and is only rough.", "Excitations within a partly filled d shell can absorb light far below this gap.", "Coordinates of k are in the reciprocal axes of the conventional cell.", "The remaining notes are on the crystal's structure and ground state.", "r²SCAN+U can choose the wrong magnetic order, or give one to a crystal that really has none."], "caution": "The crystal's structure or ground state is in some doubt; see the notes after the results.", "values": {"band_gap_eV": 5.53, "gap_type": "between opposite spins", "valence_top_at": "near k = (0.42, −0.25, 0.67)", "conduction_bottom_at": "Γ", "least_direct_gap_eV": 5.64, "least_direct_gap_at": "Γ", "sizes_of_the_largest_moments_within_atomic_spheres_μB": {"Ni": 1.76}}, "structure": {"cell": {"a": 5.194, "c": 14.133}, "sites": [["Li", "3a", 0, 0, 0], ["Li", "3a", 0, 0, 0.4888], ["Cd", "3a", 0, 0, 0.2086], ["Ni", "3a", 0, 0, 0.6974], ["F", "9b", 0.0088, 0.3447, 0.7657], ["F", "9b", 0.0194, 0.6279, 0.2721]], "relaxed_in": "r²SCAN+U (U = 2.4 eV on Ni)", "starting_structure": "a calculated one from the Alexandria database"}, "ground_state": {"method": "r²SCAN+U", "program": "dft", "energy_above_hull_meV_per_atom": 37, "band_gap_eV": 4.55, "magnetic_order": "ferromagnetic", "kind_of_order_is_decided_in_this_method": false}, "notes_on_the_results": {"notes": ["The valence top is in the minority spin, and the conduction bottom in the other.", "The remaining notes are on the crystal's structure and ground state.", "The magnetic order is undecided, since the lowest states are too close to rank with confidence.", "The gap depends on the order: in r²SCAN+U and on the same k-points, another state, with opposed spins and no net moment, has a gap that is 0.06 eV wider."]}, "run_times": {"this_property": ["HSE06 single point with band energies (10 atoms, 4×4×4 k-mesh, bands at 1 k-point, spin-polarised): 35 s on 16 vCPUs (Intel Xeon)."]}}